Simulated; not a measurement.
{"formula": "In2GaF5", "space_group": "P4/mmm", "property": "spin–orbit splittings at the band edges", "method": {"name": "r²SCAN with spin–orbit coupling", "program": "dft", "known_error": "In our tests on 11 semiconductors with no atom heavier than tellurium, r²SCAN's split-off energies were typically 5% under the measured ones (in Carrier and Wei, arXiv:cond-mat/0403409), while its gaps are usually too narrow, and its spin splittings have had only one test against measurement (Sakano et al., arXiv:1205.3005)."}, "notes": ["The bands, and so the gap, were made self-consistent with spin–orbit coupling, with no atom moved.", "The crystal has an inversion, which with time reversal keeps every level twofold, so no band's spins are split.", "The remaining notes are on the crystal's structure and ground state.", "The gap of a halide in r²SCAN is typically 25 to 35% too narrow, by our tests."], "caution": "The crystal's structure or ground state is in some doubt; see the notes after the results.", "values": {"r²SCAN_gap_without_the_coupling_eV": 3.09, "r²SCAN_gap_with_the_coupling_eV": 3.07, "valence_top_at": "Γ", "conduction_bottom_at": "M", "valence_spin_splitting_meV": 0, "valence_spin_splitting_coefficient_α_eV_Å": 0, "conduction_spin_splitting_meV": 0, "conduction_spin_splitting_coefficient_α_eV_Å": 0}, "structure": {"cell": {"a": 6.175, "c": 3.893}, "sites": [["In", "2e", 0, 0.5, 0.5], ["Ga", "1a", 0, 0, 0], ["F", "1b", 0, 0, 0.5], ["F", "4j", 0.2143, 0.2143, 0]], "relaxed_in": "r²SCAN", "starting_structure": "a calculated one, made by putting other elements into a structure from the Materials Project or the Crystallography Open Database and relaxing it with the learned potential PET-OMat"}, "ground_state": {"method": "r²SCAN", "program": "dft", "energy_above_hull_meV_per_atom": 77, "magnetic_order": "none"}, "notes_on_the_results": {"notes": ["Without the coupling, neither edge is a threefold level that lies clear of the other bands, so no split-off energy is given.", "The remaining notes are on the crystal's structure and ground state.", "Another structure of this formula, one from Alexandria in space group C2/c, lies 55 meV per atom below the crystal."]}, "run_times": {"this_property": ["r²SCAN+SOC single point with band energies (8 atoms, 72 k-points, with a search for the band edges over many further k-points): 6 s on 16 vCPUs (AMD EPYC)."]}}